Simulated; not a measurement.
{"formula": "HoOF", "space_group": "R-3m", "property": "relaxed structure and formation energy", "method": {"name": "r²SCAN", "program": "our DFT code", "known_error": "On compounds of trivalent lanthanides with 4f in the core in our tests, it missed measured volumes by 1.5% and five formation enthalpies by 0.1 eV per atom on average. Its competing phases and elements may have used one too. Put on one zero, their energies agreed within 0.13 meV per atom in nine of ten, but about one magnetic run in fifty ended in another state."}, "notes": ["A learned potential took the relaxation's first steps, and DFT finished it. No distortion of lower symmetry was looked for, except any that an order of spins or orbitals brings, so the crystal may be unstable against one.", "The hull is built from a list of measured and predicted phases of these elements, in the same method. Most of those were relaxed by a learned potential and then loosely by DFT, which in a few left the potential's cell as it was.", "Ho is calculated as trivalent, with its 4f electrons held in the core, so their moment and levels are left out. Its PAW file is pslibrary's, regenerated with an added f projector that was set by agreement with VASP.", "The gap in r²SCAN is usually too narrow, but the 4f levels that are left out, above all Pr's and Tb's, can really lie inside a wide gap, and make the real one narrower still."], "structure": {"cell": {"a": 3.765, "c": 18.729}, "sites": [["Ho", "6c", 0, 0, 0.2416], ["O", "6c", 0, 0, 0.1212], ["F", "6c", 0, 0, 0.3695]], "relaxed_in": "r²SCAN", "before_relaxation": {"source": "a calculated one from the Materials Project", "space_group": "R-3m", "cell": {"a": 3.767, "c": 18.773}, "sites": [["Ho", "6c", 0, 0, 0.2414], ["O", "6c", 0, 0, 0.1213], ["F", "6c", 0, 0, 0.3696]]}}, "values": {"formation_energy_eV_per_atom": -4.268, "energy_above_hull_meV_per_atom": 0, "band_gap_eV": 5.64, "gap_is_direct": true, "least_direct_gap_eV": 5.64, "density_g_per_cm3": 8.66, "volume_Å3_per_atom": 12.78, "magnetic_order_without_4f_moments": "none", "dimensions_of_bonding": 3, "is_polar": false, "nearest_neighbours_Å": {"Ho–O": 2.24, "Ho–F": 2.4}, "neighbours": {"Ho": "4 O (3 at 2.24 and 1 at 2.25 Å) and 4 F (1 at 2.40 and 3 at 2.41 Å) [HoO₄F₄ cube]", "O": "4 Ho (3 at 2.24 and 1 at 2.25 Å)", "F": "4 Ho (1 at 2.40 and 3 at 2.41 Å)"}, "shortest_distances_of_other_pairs_Å": {"Ho–Ho": 3.55}, "lowest_mixture_of_other_formulas": [{"formula": "Ho3O2F5", "space_group": "Pnma", "share_of_atoms": 0.667, "formation_energy_eV_per_atom": -4.39, "structure_is_by_analogy": true}, {"formula": "Ho2O3", "space_group": "Ia-3", "share_of_atoms": 0.333, "formation_energy_eV_per_atom": -3.938, "structure_is_from": "the Materials Project"}], "energy_above_that_mixture_meV_per_atom": -29}, "measured": ["The measured enthalpy of formation is −4.21 eV per atom, at 298 K, by oxide melt solution calorimetry, taken here to be of the form with space group R-3m (Yang, thesis, 2022).", "A measured enthalpy of formation is usually for about 298 K, and from the elements in their standard states. It includes zero-point motion and the heat that the compound and its elements take up from 0 K, which a calculated formation energy leaves out.", "Measured on HoOF (phase not stated): density 8.4 g/cm³.", "Measured: formation enthalpy -1220 kJ/mol (powder, 298 K, oxide melt drop solution calorimetry)."], "notes_on_the_results": {"notes": ["The formation energy is relative to hcp Ho (with weak ferromagnetic 5d moments in r²SCAN; another order or stacking of that metal may lie slightly lower), O₂ molecules and F₂ molecules.", "Only estimates put some other structures of this formula higher, so one may still be lower. They rest on stored DFT results in VASP's r²SCAN, shifted by a fit to the scale of our DFT code's r²SCAN. Only the shift depends on structures that a learned potential relaxed. The nearest are in space groups P2_1/c and P4/nmm, and are estimated to lie about 5 and 20 meV per atom higher.", "The relaxed crystal is itself among the listed phases, one from the Materials Project, and the Materials Project or the COD lists a sample in its space group.", "Formation energies here have false steps from one lanthanide to the next. In our tests against measurement, and relative to La₂O₃, the sesquioxides in plain r²SCAN are bound too weakly by 0.4 eV for each Pr, 0.25 for Nd and 0.1 for Sm, and too strongly for Tb to Tm. The steps are smaller in alloys. The energy above the hull mostly cancels these steps. These calculations overstate the lanthanides' contraction. In our r²SCAN tests against measured cells, insulators' volumes were typically 2% too large with Pr or Nd and 1 to 2% too small with Dy to Tm, against 0.5% too large with Y, La or Lu.", "No moments survive from a start with parallel spins.", "The band gap is direct, at a point near k = (0.34, 0.34, 0). The valence bands are as high at a point near k = (0.34, 0.32, 0.42), to within 0.01 eV. Here k is in the reciprocal axes of the conventional cell."]}, "run_times": {"relaxation_and_ground_state": ["Our DFT code, r²SCAN single point, 2 runs (6 atoms): 7 s (500 k-points) and 10 s (108 k-points, spin-polarised) on 4 vCPUs (Intel Xeon).", "Our DFT code, r²SCAN relaxation (6 atoms, 108 k-points, 6 steps): 7 s on 4 vCPUs (Intel Xeon 6975P-C).", "Our DFT code, r²SCAN single point with band energies, 2 runs (6 atoms, 108 k-points): 2 s (bands at 10 k-points) and 7 s (bands at 100 k-points) on 4 vCPUs (Intel Xeon 6975P-C).", "Together these used 2.2 vCPU-minutes."]}}